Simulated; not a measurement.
{"formula": "Ba5PN5", "space_group": "C2/m", "property": "shifts of the vibrations at Γ with pressure", "method": {"name": "harmonic modes at Γ, from force constants by displacements in r²SCAN, in cells with 2% less and more volume, with the shape and atoms relaxed, in the same magnetic order", "program": "The DFT code, with our own scripts for the modes and their slopes", "known_error": "In our only test on a metal, Sb, the slope was nearly twice the measured one, while in 14 insulators without moments, half of 62 measured slopes, all under 10 cm⁻¹ per GPa, were met within 0.4."}, "notes": ["A Grüneisen parameter is −d ln ν/d ln V, and a slope is that times the frequency over the bulk modulus, both at zero pressure and 0 K.", "In our tests, two codes' Grüneisen parameters differed by up to 0.15 for lines above 170 cm⁻¹, and mostly by up to 0.4 for those from 90 to 150, and none under 90 was compared. For a line near 90 cm⁻¹ that pressure softens fast, they were −5.9 and −4.4.", "In our tests on 20 non-magnetic metals in r²SCAN, 1.5 times the k-points along each axis changed the highest line's Grüneisen parameter by 3% or less in 18, and by 10 and 14% in the other two.", "The cell's angles change too, so the axes' changes needn't add up to the volume's.", "The k-points can move a metal's low modes far: in our tests a denser mesh raised one by half in one metal, and made a large imaginary one real in another."], "caution": "Some of these results are doubtful; see the notes after them.", "structure": {"cell": {"a": 10.476, "b": 11.536, "c": 9.324, "beta": 110.57}, "sites": [["Ba", "4i", 0.0757, 0, 0.202], ["Ba", "4i", 0.329, 0, 0.0022], ["Ba", "4i", 0.4008, 0, 0.6352], ["Ba", "8j", 0.1763, 0.2633, 0.7614], ["P", "4g", 0, 0.2412, 0], ["N", "4i", 0.3482, 0, 0.3185], ["N", "8j", 0.054, 0.3252, 0.1559], ["N", "8j", 0.1249, 0.1523, 0.9946]], "relaxed_in": "r²SCAN", "starting_structure": "a guess, made by putting other elements into another crystal's structure, and relaxing or resizing it with learned potentials"}, "values": {"highest_mode_slope_cm-1_per_GPa": 13.5, "highest_mode_gruneisen_parameter": 0.55, "least_gruneisen_parameter_of_modes_from_50_cm-1": 0.08, "modes": [{"frequency_cm-1": 65, "symmetry": "Bg", "allowed_in": "Raman", "gruneisen_parameter": 0.9, "slope_cm-1_per_GPa": 1.8, "kinetic_energy_and_motion": "Ba 98%"}, {"frequency_cm-1": 68, "symmetry": "Ag", "allowed_in": "Raman", "gruneisen_parameter": 0.8, "slope_cm-1_per_GPa": 1.6, "kinetic_energy_and_motion": "Ba 98%"}, {"frequency_cm-1": 68, "symmetry": "Bu", "allowed_in": "infrared", "gruneisen_parameter": 1.3, "slope_cm-1_per_GPa": 2.7, "kinetic_energy_and_motion": "Ba 98%"}, {"frequency_cm-1": 69, "symmetry": "Bg", "allowed_in": "Raman", "gruneisen_parameter": 1.3, "slope_cm-1_per_GPa": 2.7, "kinetic_energy_and_motion": "Ba 97%"}, {"frequency_cm-1": 70, "symmetry": "Au", "allowed_in": "infrared", "gruneisen_parameter": 1.4, "slope_cm-1_per_GPa": 3.0, "kinetic_energy_and_motion": "Ba 100%"}, {"frequency_cm-1": 72, "symmetry": "Ag", "allowed_in": "Raman", "gruneisen_parameter": 1.3, "slope_cm-1_per_GPa": 2.8, "kinetic_energy_and_motion": "Ba 99%"}, {"frequency_cm-1": 73, "symmetry": "Bu", "allowed_in": "infrared", "gruneisen_parameter": 2.0, "slope_cm-1_per_GPa": 4.5, "kinetic_energy_and_motion": "Ba 99%"}, {"frequency_cm-1": 75, "symmetry": "Bg", "allowed_in": "Raman", "gruneisen_parameter": 1.2, "slope_cm-1_per_GPa": 2.7, "kinetic_energy_and_motion": "Ba 99%"}, {"frequency_cm-1": 81, "symmetry": "Bu", "allowed_in": "infrared", "gruneisen_parameter": 1.4, "slope_cm-1_per_GPa": 3.6, "kinetic_energy_and_motion": "Ba 98%"}, {"frequency_cm-1": 84, "symmetry": "Au", "allowed_in": "infrared", "gruneisen_parameter": 1.0, "slope_cm-1_per_GPa": 2.7, "kinetic_energy_and_motion": "Ba 99%"}, {"frequency_cm-1": 84, "symmetry": "Ag", "allowed_in": "Raman", "gruneisen_parameter": 0.7, "slope_cm-1_per_GPa": 1.8, "kinetic_energy_and_motion": "Ba 99%"}, {"frequency_cm-1": 91, "symmetry": "Bg", "allowed_in": "Raman", "gruneisen_parameter": 0.3, "slope_cm-1_per_GPa": 0.9, "kinetic_energy_and_motion": "Ba 85%"}, {"frequency_cm-1": 92, "symmetry": "Ag", "allowed_in": "Raman", "gruneisen_parameter": 1.2, "slope_cm-1_per_GPa": 3.3, "kinetic_energy_and_motion": "Ba 100%"}, {"frequency_cm-1": 95, "symmetry": "Bu", "allowed_in": "infrared", "gruneisen_parameter": 1.2, "slope_cm-1_per_GPa": 3.5, "kinetic_energy_and_motion": "Ba 97%"}, {"frequency_cm-1": 96, "symmetry": "Au", "allowed_in": "infrared", "gruneisen_parameter": 1.2, "slope_cm-1_per_GPa": 3.6, "kinetic_energy_and_motion": "Ba 98%"}, {"frequency_cm-1": 102, "symmetry": "Bg", "allowed_in": "Raman", "gruneisen_parameter": 0.1, "slope_cm-1_per_GPa": 0.3, "kinetic_energy_and_motion": "Ba 90%"}, {"frequency_cm-1": 104, "symmetry": "Bu", "allowed_in": "infrared", "gruneisen_parameter": 0.5, "slope_cm-1_per_GPa": 1.7, "kinetic_energy_and_motion": "Ba 97%"}, {"frequency_cm-1": 108, "symmetry": "Ag", "allowed_in": "Raman", "gruneisen_parameter": 0.5, "slope_cm-1_per_GPa": 1.7, "kinetic_energy_and_motion": "Ba 98%"}, {"frequency_cm-1": 116, "symmetry": "Ag", "allowed_in": "Raman", "gruneisen_parameter": 0.6, "slope_cm-1_per_GPa": 2.1, "kinetic_energy_and_motion": "Ba 98%"}, {"frequency_cm-1": 117, "symmetry": "Bg", "allowed_in": "Raman", "gruneisen_parameter": 0.3, "slope_cm-1_per_GPa": 0.9, "kinetic_energy_and_motion": "Ba 91%"}, {"frequency_cm-1": 120, "symmetry": "Ag", "allowed_in": "Raman", "gruneisen_parameter": 1.5, "slope_cm-1_per_GPa": 5.5, "kinetic_energy_and_motion": "Ba 98%"}, {"frequency_cm-1": 121, "symmetry": "Bu", "allowed_in": "infrared", "gruneisen_parameter": 0.8, "slope_cm-1_per_GPa": 2.9, "kinetic_energy_and_motion": "Ba 98%"}, {"frequency_cm-1": 124, "symmetry": "Au", "allowed_in": "infrared", "gruneisen_parameter": 0.4, "slope_cm-1_per_GPa": 1.7, "kinetic_energy_and_motion": "Ba 99%"}, {"frequency_cm-1": 126, "symmetry": "Ag", "allowed_in": "Raman", "gruneisen_parameter": 0.9, "slope_cm-1_per_GPa": 3.5, "kinetic_energy_and_motion": "Ba 98%"}, {"frequency_cm-1": 128, "symmetry": "Au", "allowed_in": "infrared", "gruneisen_parameter": 0.5, "slope_cm-1_per_GPa": 2.0, "kinetic_energy_and_motion": "Ba 96%"}, {"frequency_cm-1": 139, "symmetry": "Bu", "allowed_in": "infrared", "gruneisen_parameter": 0.7, "slope_cm-1_per_GPa": 3.0, "kinetic_energy_and_motion": "Ba 97%"}, {"frequency_cm-1": 144, "symmetry": "Ag", "allowed_in": "Raman", "gruneisen_parameter": 0.8, "slope_cm-1_per_GPa": 3.3, "kinetic_energy_and_motion": "Ba 99%"}, {"frequency_cm-1": 177, "symmetry": "Bg", "allowed_in": "Raman", "gruneisen_parameter": 1.02, "slope_cm-1_per_GPa": 5.5, "kinetic_energy_and_motion": "N 69%, P 19%; shifts PN₄ groups"}, {"frequency_cm-1": 179, "symmetry": "Bg", "allowed_in": "Raman", "gruneisen_parameter": 0.91, "slope_cm-1_per_GPa": 5.0, "kinetic_energy_and_motion": "N 79%"}, {"frequency_cm-1": 181, "symmetry": "Au", "allowed_in": "infrared", "gruneisen_parameter": 1.48, "slope_cm-1_per_GPa": 8.2, "kinetic_energy_and_motion": "N 60%, P 25%; shifts PN₄ groups"}, {"frequency_cm-1": 185, "symmetry": "Bu", "allowed_in": "infrared", "gruneisen_parameter": 1.67, "slope_cm-1_per_GPa": 9.5, "kinetic_energy_and_motion": "N 63%, P 22%; shifts PN₄ groups"}, {"frequency_cm-1": 198, "symmetry": "Ag", "allowed_in": "Raman", "gruneisen_parameter": 1.11, "slope_cm-1_per_GPa": 6.8, "kinetic_energy_and_motion": "N 65%, P 30%; shifts PN₄ groups"}, {"frequency_cm-1": 200, "symmetry": "Bu", "allowed_in": "infrared", "gruneisen_parameter": 0.11, "slope_cm-1_per_GPa": 0.7, "kinetic_energy_and_motion": "N 92%; turns PN₄ groups"}, {"frequency_cm-1": 220, "symmetry": "Bg", "allowed_in": "Raman", "gruneisen_parameter": 0.59, "slope_cm-1_per_GPa": 4.0, "kinetic_energy_and_motion": "N 76%"}, {"frequency_cm-1": 222, "symmetry": "Bu", "allowed_in": "infrared", "gruneisen_parameter": 1.49, "slope_cm-1_per_GPa": 10.2, "kinetic_energy_and_motion": "N 73%"}, {"frequency_cm-1": 228, "symmetry": "Ag", "allowed_in": "Raman", "gruneisen_parameter": 0.99, "slope_cm-1_per_GPa": 6.9, "kinetic_energy_and_motion": "N 98%; turns PN₄ groups"}, {"frequency_cm-1": 238, "symmetry": "Au", "allowed_in": "infrared", "gruneisen_parameter": 0.95, "slope_cm-1_per_GPa": 7.0, "kinetic_energy_and_motion": "N 97%"}, {"frequency_cm-1": 243, "symmetry": "Bu", "allowed_in": "infrared", "gruneisen_parameter": 0.33, "slope_cm-1_per_GPa": 2.5, "kinetic_energy_and_motion": "N 90%; turns PN₄ groups"}, {"frequency_cm-1": 253, "symmetry": "Au", "allowed_in": "infrared", "gruneisen_parameter": 0.69, "slope_cm-1_per_GPa": 5.3, "kinetic_energy_and_motion": "N 98%; turns PN₄ groups"}, {"frequency_cm-1": 259, "symmetry": "Ag", "allowed_in": "Raman", "gruneisen_parameter": 2.23, "slope_cm-1_per_GPa": 17.7, "kinetic_energy_and_motion": "N 99%"}, {"frequency_cm-1": 263, "symmetry": "Bg", "allowed_in": "Raman", "gruneisen_parameter": 0.87, "slope_cm-1_per_GPa": 7.0, "kinetic_energy_and_motion": "N 96%"}, {"frequency_cm-1": 284, "symmetry": "Bu", "allowed_in": "infrared", "gruneisen_parameter": 1.62, "slope_cm-1_per_GPa": 14.1, "kinetic_energy_and_motion": "N 79%, P 18%"}, {"frequency_cm-1": 298, "symmetry": "Bg", "allowed_in": "Raman", "gruneisen_parameter": 0.17, "slope_cm-1_per_GPa": 1.6, "kinetic_energy_and_motion": "N 77%, P 20%"}, {"frequency_cm-1": 354, "symmetry": "Bu", "allowed_in": "infrared", "gruneisen_parameter": 0.12, "slope_cm-1_per_GPa": 1.3, "kinetic_energy_and_motion": "N 96%"}, {"frequency_cm-1": 360, "symmetry": "Ag", "allowed_in": "Raman", "gruneisen_parameter": 0.27, "slope_cm-1_per_GPa": 2.9, "kinetic_energy_and_motion": "N 93%"}, {"frequency_cm-1": 391, "symmetry": "Au", "allowed_in": "infrared", "gruneisen_parameter": 0.08, "slope_cm-1_per_GPa": 0.9, "kinetic_energy_and_motion": "N 99%; bends PN₄ groups"}, {"frequency_cm-1": 408, "symmetry": "Ag", "allowed_in": "Raman", "gruneisen_parameter": 0.45, "slope_cm-1_per_GPa": 5.7, "kinetic_energy_and_motion": "N 100%; bends PN₄ groups"}, {"frequency_cm-1": 444, "symmetry": "Ag", "allowed_in": "Raman", "gruneisen_parameter": 0.18, "slope_cm-1_per_GPa": 2.4, "kinetic_energy_and_motion": "N 93%; bends PN₄ groups"}, {"frequency_cm-1": 461, "symmetry": "Au", "allowed_in": "infrared", "gruneisen_parameter": 0.44, "slope_cm-1_per_GPa": 6.2, "kinetic_energy_and_motion": "N 99%; bends PN₄ groups"}, {"frequency_cm-1": 511, "symmetry": "Au", "allowed_in": "infrared", "gruneisen_parameter": 0.2, "slope_cm-1_per_GPa": 3.2, "kinetic_energy_and_motion": "N 68%, P 32%; bends PN₄ groups"}, {"frequency_cm-1": 526, "symmetry": "Bu", "allowed_in": "infrared", "gruneisen_parameter": 0.22, "slope_cm-1_per_GPa": 3.5, "kinetic_energy_and_motion": "N 65%, P 35%; bends PN₄ groups"}, {"frequency_cm-1": 536, "symmetry": "Bg", "allowed_in": "Raman", "gruneisen_parameter": 0.22, "slope_cm-1_per_GPa": 3.6, "kinetic_energy_and_motion": "N 73%, P 26%; bends PN₄ groups"}, {"frequency_cm-1": 538, "symmetry": "Ag", "allowed_in": "Raman", "gruneisen_parameter": 0.35, "slope_cm-1_per_GPa": 5.8, "kinetic_energy_and_motion": "N 77%, P 23%; bends PN₄ groups"}, {"frequency_cm-1": 545, "symmetry": "Bg", "allowed_in": "Raman", "gruneisen_parameter": 0.31, "slope_cm-1_per_GPa": 5.1, "kinetic_energy_and_motion": "N 80%, P 20%; bends PN₄ groups"}, {"frequency_cm-1": 563, "symmetry": "Bu", "allowed_in": "infrared", "gruneisen_parameter": 0.25, "slope_cm-1_per_GPa": 4.3, "kinetic_energy_and_motion": "N 80%, P 20%; bends PN₄ groups"}, {"frequency_cm-1": 753, "symmetry": "Bg", "allowed_in": "Raman", "gruneisen_parameter": 0.55, "slope_cm-1_per_GPa": 12.7, "kinetic_energy_and_motion": "N 62%, P 38%; stretches P–N antisymmetrically"}, {"frequency_cm-1": 768, "symmetry": "Bu", "allowed_in": "infrared", "gruneisen_parameter": 0.61, "slope_cm-1_per_GPa": 14.5, "kinetic_energy_and_motion": "N 67%, P 33%; stretches P–N antisymmetrically"}, {"frequency_cm-1": 771, "symmetry": "Bg", "allowed_in": "Raman", "gruneisen_parameter": 0.56, "slope_cm-1_per_GPa": 13.2, "kinetic_energy_and_motion": "N 62%, P 38%; stretches P–N antisymmetrically"}, {"frequency_cm-1": 772, "symmetry": "Au", "allowed_in": "infrared", "gruneisen_parameter": 0.5, "slope_cm-1_per_GPa": 11.8, "kinetic_energy_and_motion": "N 98%; stretches P–N symmetrically"}, {"frequency_cm-1": 775, "symmetry": "Ag", "allowed_in": "Raman", "gruneisen_parameter": 0.55, "slope_cm-1_per_GPa": 13.0, "kinetic_energy_and_motion": "N 99%; stretches P–N symmetrically"}, {"frequency_cm-1": 776, "symmetry": "Au", "allowed_in": "infrared", "gruneisen_parameter": 0.54, "slope_cm-1_per_GPa": 12.7, "kinetic_energy_and_motion": "N 66%, P 34%; stretches P–N antisymmetrically"}, {"frequency_cm-1": 793, "symmetry": "Ag", "allowed_in": "Raman", "gruneisen_parameter": 0.5, "slope_cm-1_per_GPa": 12.0, "kinetic_energy_and_motion": "N 67%, P 33%; stretches P–N antisymmetrically"}, {"frequency_cm-1": 800, "symmetry": "Bu", "allowed_in": "infrared", "gruneisen_parameter": 0.55, "slope_cm-1_per_GPa": 13.5, "kinetic_energy_and_motion": "N 64%, P 36%; stretches P–N antisymmetrically"}], "bulk_modulus_GPa": 33, "percent_change_of_axes_for_1_percent_of_volume": {"a": 0.23, "b": 0.15, "c": 0.59}}, "ground_state": {"method": "r²SCAN", "program": "dft", "energy_above_hull_meV_per_atom": 0, "magnetic_order": "ferrimagnetic", "kind_of_order_is_decided_in_this_method": false}, "notes_on_the_results": {"notes": ["If it's really a metal, free electrons largely hide the infrared lines.", "A separate calculation of its harmonic spectrum, by frozen waves, found no imaginary mode at its own wavevectors.", "The remaining notes are on the crystal's structure and ground state.", "The magnetic order is undecided, since a rougher run with opposed spins, which are slight within the atomic spheres, ended near or below parallel spins and wasn't followed up. DFT often gives a metal weak moments that the real one lacks, so this one's may not be real.", "The ground state's Fermi level lies about 0.7 eV below a gap of about 0.3 eV, with 2 holes between them for every 22 atoms."]}, "run_times": {"this_property": ["r²SCAN relaxation in a fixed cell, 7 runs (22 atoms, 192 k-points, spin-polarised): from 1.8 min (3 steps) to 3.5 min (5 steps) on 16 vCPUs (AMD EPYC), summing to 18 min.", "r²SCAN finite-difference Γ-point phonons with their ground state, 3 runs (22 atoms, 192 k-points, spin-polarised): 86 to 90 min each on 16 vCPUs (Intel Xeon), summing to 4.4 h.", "Together these used 76 vCPU-hours."]}}